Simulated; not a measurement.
{"property": "segregation of a dopant, solute or vacancy to a planar fault", "host": "Ir", "host_structure": "fcc", "fault": "intrinsic stacking fault on (1 1 1)", "guest": "Mg on a site of Ir", "series": ["Guests on sites of Ir at the intrinsic stacking fault on (1 1 1) in fcc Ir"], "definition": "A segregation energy is that of the cell with the guest at a site, less that with it at the reference, 12.2 Å from the fault's middle. A negative one means that the fault binds the guest.", "method": "r²SCAN, with plane waves and PAW, in a fixed periodic cell of 132 sites, in which the faults lie 24 Å apart and the guest 9.4 Å from its images. The learned potential PET-MAD, which knows no charge, relaxed 15 starts, with the guest or its neighbours pushed off each site. r²SCAN relaxed every atom, from each ideal site, keeping each start's symmetry. The plane waves faded out smoothly about a cutoff of 570 eV, with Gaussian smearing of 0.2 eV, and energies are taken to zero width. It was relaxed on 4×4×1 k-points, and its energy is on 7×7×2. The DFT code's search for lower electronic states ran on each final structure, on the coarser mesh, and included magnetic ones. PBEsol and RPBE repeated the main sites as single points on r²SCAN's structures, at 330 and 330 eV. The structures were scaled by 0.996 for PBEsol and 1.011 for RPBE, which brings the pure host to that functional's own volume. There is no spin–orbit coupling, and no vibration or temperature. Neighbours are listed out to 3.32 Å, or to 1.22 times the nearest one's distance if that is more.", "known_errors": "No segregation energy has been checked directly. The changes that they imply in an intrinsic fault's energy missed their check against four measured alloys of Cu and Ag, with 5 to 10% of solute: all fell, as measured, but the median error was 75% (8 mJ/m²), and the three of Cu fell too far. Wider or longer cells, or denser k-meshes, moved the energies of ten substitutional solutes in nonmagnetic elemental metals by 0.005 eV (5%) on average, and at most by 0.02. Larger cells weren't tried in compounds. A search with three times the starts and no symmetry changed one of 13 cases drawn at random, none of them an interstitial, by over 0.01 eV. That was Ni in TiN, by 0.06, which can leave its site in several directions. A metal's expansion is an estimate, corrected by the finer mesh's stress and a guessed stiffness, and can differ by 0.05 Å from its relaxed structure's.", "segregation_energy_on_the_site_nearest_the_fault's_middle_eV": {"r2SCAN": -0.377, "PBEsol": -0.354, "RPBE": -0.327}, "agreement": "The methods agree on the sign. They span 0.05, or 14% of their mean size.", "sites": [{"height_ang": -1.12, "segregation_energy_eV": {"r2SCAN": -0.377, "PBEsol": -0.354, "RPBE": -0.327}, "r2SCAN": {"without_the_guest": {"stacking": "hexagonal", "neighbours_ang": "9 Ir at 2.718, 3 Ir at 2.741", "bader_charge_e": -0.02}, "neighbours_ang": "3 Ir at 2.723, 6 Ir at 2.729, 3 Ir at 2.740", "move_off_the_site_ang": 0.03, "bader_charge_e": 1.64, "segregation_on_the_coarser_mesh_eV": -0.412}}, {"height_ang": -3.34, "segregation_energy_eV": {"r2SCAN": -0.155, "PBEsol": -0.121, "RPBE": -0.117}, "r2SCAN": {"without_the_guest": {"stacking": "cubic", "neighbours_ang": "6 Ir at 2.715, 6 Ir at 2.719", "bader_charge_e": 0.02}, "neighbours_ang": "6 Ir at 2.717, 3 Ir at 2.722, 3 Ir at 2.737", "move_off_the_site_ang": 0.01, "bader_charge_e": 1.65, "segregation_on_the_coarser_mesh_eV": -0.153}}, {"height_ang": -5.55, "segregation_energy_eV": {"r2SCAN": 0.038}, "r2SCAN": {"without_the_guest": {"stacking": "cubic", "neighbours_ang": "3 Ir at 2.713, 9 Ir at 2.720", "bader_charge_e": 0.0}, "neighbours_ang": "6 Ir at 2.722, 6 Ir at 2.732", "move_off_the_site_ang": 0.01, "bader_charge_e": 1.64, "segregation_on_the_coarser_mesh_eV": 0.045}}, {"height_ang": -10.0, "segregation_energy_eV": {"r2SCAN": -0.013}, "r2SCAN": {"without_the_guest": {"stacking": "cubic", "neighbours_ang": "12 Ir at 2.719", "bader_charge_e": 0.0}, "neighbours_ang": "6 Ir at 2.722, 6 Ir at 2.733", "move_off_the_site_ang": 0.0, "bader_charge_e": 1.64, "segregation_on_the_coarser_mesh_eV": -0.016}}, {"height_ang": -12.22, "role": "the reference", "stands_at_eV": 0.0, "r2SCAN": {"without_the_guest": {"stacking": "cubic", "neighbours_ang": "12 Ir at 2.719", "bader_charge_e": 0.0}, "neighbours_ang": "6 Ir at 2.722, 6 Ir at 2.733", "move_off_the_site_ang": 0.0, "bader_charge_e": 1.64}}], "change_in_the_fault's_energy_for_each_percent_of_those_sites_mJ_per_m2": {"about": "It's an estimate for dilute guests spread at random, with no segregation. One part sums the energies on the 6 atomic planes of Ir nearest the fault, and is uncertain by about 2.0, from the reference alone. The other is from the clean fault's energies in the DFT code under biaxial strains of ±2%, as each per cent changes the lattice by +0.014%, taken as alike along all axes.", "r2SCAN": -24.9, "its_parts": {"from_the_sites": -24.7, "from_the_lattice": -0.2}}, "relaxation_volume_at_the_reference_from_the_cell's_pressure_r2SCAN_ang3": 0.6, "clean_fault_r2SCAN": {"energy_mJ_per_m2": 437, "expansion_along_the_normal_ang": 0.01, "volume_for_each_site_ang3": 14.22}, "perfect_crystal_r2SCAN": {"space_group": "Fm-3m (225)", "unstrained_cell_to_which_the_indices_refer": {"a_ang": 3.845, "b_ang": 3.845, "c_ang": 3.845, "alpha": 90.0, "beta": 90.0, "gamma": 90.0}, "bulk_modulus_at_fixed_shape_and_sites_GPa": 377}, "structures_r2SCAN": {"about": "The atoms are those nearest the guest, in Å from it, with z along the fault's normal.", "cell_ang": [[8.157, -4.709, 0.0], [0.0, 9.419, 0.0], [0.0, 0.0, 24.431]], "at_a_height_of_-1.12_ang": ["Mg 0.000 0.000 0.000", "Ir 1.377 0.795 2.210", "Ir 0.000 -1.590 2.210", "Ir -1.377 0.795 2.210", "Ir 1.359 2.367 -0.029", "Ir 2.729 -0.007 -0.029", "Ir -1.370 -2.360 -0.029", "Ir 1.370 -2.360 -0.029", "Ir -2.729 -0.007 -0.029", "Ir -1.359 2.367 -0.029", "Ir 1.362 0.786 -2.243", "Ir 0.000 -1.573 -2.243", "Ir -1.362 0.786 -2.243", "Ir -2.708 -1.564 2.207", "Ir 2.708 -1.564 2.207", "Ir 0.000 3.127 2.207", "Ir -2.704 -1.561 -2.234", "Ir 2.704 -1.561 -2.234", "Ir 0.000 3.122 -2.234", "Ir 0.000 0.000 4.402", "Ir 2.716 3.139 2.215", "Ir 4.077 0.782 2.215", "Ir -1.361 -3.922 2.215", "Ir 1.361 -3.922 2.215", "Ir -4.077 0.782 2.215", "Ir -2.716 3.139 2.215", "Ir -4.078 -2.354 -0.029", "Ir 0.000 4.709 -0.029", "Ir 4.078 -2.354 -0.029", "Ir 2.720 3.135 -2.242"], "at_the_reference": ["Mg 0.000 0.000 0.000", "Ir 1.361 2.357 0.000", "Ir 2.722 0.000 0.000", "Ir -1.361 -2.357 0.000", "Ir 1.361 -2.357 0.000", "Ir -2.722 0.000 0.000", "Ir -1.361 2.357 0.000", "Ir 1.364 0.788 -2.233", "Ir -1.364 -0.788 2.233", "Ir 1.364 -0.788 2.233", "Ir 0.000 -1.575 -2.233", "Ir 0.000 1.575 2.233", "Ir -1.364 0.788 -2.233", "Ir 2.708 1.563 2.208", "Ir -2.708 -1.563 -2.208", "Ir 0.000 -3.127 2.208", "Ir 2.708 -1.563 -2.208", "Ir -2.708 1.563 2.208", "Ir 0.000 3.127 -2.208", "Ir 1.359 0.784 4.440", "Ir -4.077 -0.789 2.219", "Ir 2.722 3.137 -2.219", "Ir -2.722 -3.137 2.219", "Ir 4.077 0.789 -2.219", "Ir 4.078 2.355 0.000", "Ir -1.359 -0.784 -4.440", "Ir -1.356 -3.925 -2.219", "Ir 0.000 -1.569 4.440", "Ir 1.359 -0.784 -4.440", "Ir 0.000 4.709 0.000"]}, "run_times": ["r²SCAN relaxation of the perfect crystal, in the DFT code (1 atoms): 14 s on 8 vCPUs (AMD EPYC).", "r²SCAN relaxation of a fault, with single points of it and of the perfect crystal, in the DFT code, in which at least one calculation stopped for want of memory (11 atoms): 489 s on 16 vCPUs (AMD EPYC).", "a search of a guest's sites and forms on the learned potential PET-MAD (132 atoms): 37 s on 16 vCPUs (Intel Xeon).", "r²SCAN runs of the wide cell without a guest, in the DFT code, 2 runs (132 atoms): 81 to 470 s each on 16 vCPUs (AMD EPYC).", "r²SCAN relaxation and single point of a guest at one site, in the DFT code, 5 runs (132 atoms): 1,492 to 2,214 s each on 16 vCPUs (AMD EPYC).", "PBEsol search for the perfect crystal's volume, in the DFT code (1 atoms): 5 s on 8 vCPUs (AMD EPYC).", "PBEsol single points on r²SCAN's structures, in the DFT code, 3 runs (132 atoms): 242 to 555 s each on 16 vCPUs (AMD EPYC).", "RPBE search for the perfect crystal's volume, in the DFT code (1 atoms): 4 s on 8 vCPUs (AMD EPYC).", "RPBE single points on r²SCAN's structures, in the DFT code, 3 runs (132 atoms): 245 to 547 s each on 16 vCPUs (AMD EPYC)."]}